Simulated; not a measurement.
{"material": "Sn(100) on LaScO₃(010) (orthorhombic perovskite structure)", "family": "metal films on oxides and halides", "design": {"metal": "Sn(100)", "substrate": "LaScO3(010)"}, "interface": "Sn(100) on LaScO₃(010) (orthorhombic perovskite structure)", "metal_structure": "β-tin", "model": "A clean film on a clean face, at 0 K. It is strained to a common cell with at least six of its atoms to a layer, and never to a smaller one or a multiple of that, even where the two lattices match, so it usually meets the face at many different sites. The work of adhesion is the work to part them, or twice the metal's surface energy if that is less. The contact angle follows from it by the Young–Dupré equation.", "method": "r²SCAN+rVV10 with PAW, in the DFT code. The learned potential PET-MAD searched for the face's reconstruction and the film's placing, and DFT relaxed the lowest that it found, with the ceramic's lower half held and the film's outer layers rigid. There is no dipole correction. The film was laid on two reconstructions. The first is from a search of the face's smallest cell, and the second is the lowest that fits this cell from further searches, of larger cells too. The work is counted from the more stable interface, which is the second, to the lower of the two bare slabs and of the two free films. The structures, the distances and the work before the sides relax are that interface's. The ceramic's surface energy is that of the lowest reconstruction that PET-MAD found in short searches of the face's smallest cell and of larger ones, by r²SCAN+rVV10, with its own PAW datasets and a smooth cutoff centred on 540 eV. It was relaxed on the slab's top, and the underside's share was taken off, so that the value is for a slab with it on both faces. A longer search might lower it. Each material's crystal, the ceramic's surface energy and the metal's were calculated once beforehand, and aren't among this design's timed runs. The crystals are from the DFT code, and a surface energy whose method isn't given above is from the DFT code.", "check_against_measurements": {"summary": "The work of adhesion was compared with published wetting, mostly read at second hand (Harding 1970, Ogino 1973, Li 1992, Gladkikh 2015, and others). Nearly all is of liquid drops, whose works were divided by 0.78, the median ratio of the liquids' measured tensions to the calculated surface energies. On 46 pairs, changes were 0.73 J/m² off, against 0.84 for predicting none, but changes of substrate alone were no better than predicting none, and Fe, Co and Ni on silica came out about 1 J/m² too low. So the least change is supported only for a change of metal. A single contact angle, fitted to all pairs, does better, at 0.60. Pairs that reacted in the laboratory were left out, though some are allowed here, such as Ti on MgO. The angle was not scored, and the height and the barrier are unchecked. Three pairs that were found later, on Y₂O₃ and BaTiO₃, were missed by 0.4 to 0.6 J/m², and leave those figures nearly as they are. Only 16 of the listed crystals were compared, so the rest are unchecked, as are films of Sb, Bi and compounds.", "properties": {"work of adhesion": {"bar": "missed, with an error in a change of 0.73 J/m² where at most 0.45 was allowed, and 73% of signs right where 80% were needed", "least_change_taken_as_resolved": "0.8 J/m²"}}, "failed": {"a work of adhesion's change between two substrates": "an error in a change of 0.68 J/m², against a bar of 0.45 and 0.60 for predicting no change"}}, "warnings": ["This face is polar, so half of its outermost plane was moved to the slab's other side. A real one may be compensated otherwise."], "caution": "Some of these results are doubtful; see the notes after them.", "work_of_adhesion_J_per_m2": 0.51, "work_to_part_J_per_m2": 0.51, "work_to_part_before_sides_relax_J_per_m2": 0.83, "work_to_part_by_PET_MAD_J_per_m2": 0.27, "given_back_as_sides_relax_J_per_m2": {"film": 0.14, "ceramic": 0.18}, "contact_angle_degrees": 98, "metal_surface_energy_J_per_m2": 0.59, "ceramic_surface_energy_mean_of_both_faces_J_per_m2": 1.75, "first_layer_above_highest_ceramic_atom_angstrom": 2.13, "first_layer_to_nearest_ceramic_atom": {"Sn–Sc": {"least_angstrom": 3.11, "mean_angstrom": 3.73, "film_atoms": 14, "film_atoms_near_the_least": 8, "near_means_within_angstrom": 0.35}, "Sn–O": {"least_angstrom": 2.17, "mean_angstrom": 3.21, "film_atoms": 14, "film_atoms_near_the_least": 4, "near_means_within_angstrom": 0.35}, "Sn–La": {"least_angstrom": 4.02, "mean_angstrom": 4.76, "film_atoms": 14, "film_atoms_near_the_least": 4, "near_means_within_angstrom": 0.35}}, "in_the_top_angstrom_of_a_cell_of_the_bare_face": "8 O and 4 Sc, over the 4 cells that the film spans, for the reconstruction under the film", "area_angstrom2": 130.9, "film_principal_strains": [0.026, -0.0156], "angle_as_laid_between_film_shortest_in_plane_bond_and_face_shortest_repeat_degrees": 74.3, "k_mesh": [5, 1, 1], "electron_barrier_with_HSE06_edges_eV": 2.29, "ceramic_HSE06_gap_on_its_mesh_eV": 5.86, "barrier_range_over_the_middle_atoms_eV": 0.53, "barrier_definition": "The bulk's HSE06 conduction edge, lined up on the electrostatic potential at the slab's middle atoms, less the slab's r²SCAN+rVV10 Fermi level. The range is the span of those atoms' line-ups. That span is between single sites of a thin, relaxed slab, and isn't the mean's error. In 173 test designs the innermost atoms alone moved the mean by at most about 0.25 eV.", "crystals": ["LaScO₃ is indexed in Pnma, with a = 5.776 Å, b = 8.071 Å, c = 5.665 Å, as DFT relaxed it. It started from the Crystallography Open Database's entry 1532823, which PET-MAD relaxed first."], "structure_relaxed_by_PET_MAD": {"cell_angstrom": [[0.0, 5.776, 0.0], [-22.658, 0.0, 0.0], [0.0, 0.0, 38.508]], "elements": ["Sc", "Sc", "Sc", "Sc", "O", "O", "O", "O", "O", "O", "O", "O", "La", "La", "La", "La", "La", "La", "La", "La", "O", "O", "O", "O", "O", "O", "O", "O", "O", "O", "O", "O", "O", "O", "O", "O", "Sc", "Sc", "Sc", "Sc", "Sc", "Sc", "Sc", "Sc", "O", "O", "O", "O", "O", "O", "O", "O", "La", "La", "La", "La", "La", "La", "La", "La", "O", "O", "O", "O", "O", "O", "O", "O", "O", "O", "O", "O", "O", "O", "O", "O", "Sc", "Sc", "Sc", "Sc", "Sc", "Sc", "Sc", "Sc", "O", "O", "O", "O", "O", "O", "O", "O", "La", "La", "La", "La", "La", "La", "La", "La", "O", "O", "O", "O", "O", "O", "O", "O", "O", "O", "O", "O", "O", "O", "O", "O", "Sc", "Sc", "Sc", "Sc", "Sc", "Sc", "Sc", "Sc", "O", "O", "O", "O", "O", "O", "O", "O", "La", "La", "La", "La", "La", "La", "La", "La", "O", "O", "O", "O", "O", "O", "O", "O", "O", "O", "O", "O", "O", "O", "O", "O", "Sc", "Sc", "Sc", "Sc", "Sn", "Sn", "Sn", "Sn", "Sn", "Sn", "Sn", "Sn", "Sn", "Sn", "Sn", "Sn", "Sn", "Sn", "Sn", "Sn", "Sn", "Sn", "Sn", "Sn", "Sn", "Sn", "Sn", "Sn", "Sn", "Sn", "Sn", "Sn", "Sn", "Sn", "Sn", "Sn", "Sn", "Sn", "Sn", "Sn", "Sn", "Sn", "Sn", "Sn", "Sn", "Sn", "Sn", "Sn", "Sn", "Sn", "Sn", "Sn", "Sn", "Sn", "Sn", "Sn", "Sn", "Sn", "Sn", "Sn"], "positions_angstrom": [[-14.254, 2.979, 5.5], [-8.589, 2.979, 5.5], [-2.924, 2.979, 5.5], [-19.918, 2.979, 5.5], [-15.6, 1.767, 5.837], [-9.936, 1.767, 5.837], [-4.271, 1.767, 5.837], [-21.265, 1.767, 5.837], [-15.212, 4.508, 5.894], [-9.547, 4.508, 5.894], [-3.883, 4.508, 5.894], [-20.876, 4.508, 5.894], [-14.298, 0.258, 7.429], [-8.633, 0.258, 7.429], [-2.969, 0.258, 7.429], [-19.962, 0.258, 7.429], [-16.814, 3.242, 7.424], [-11.15, 3.242, 7.424], [-5.485, 3.242, 7.424], [-22.479, 3.242, 7.424], [-13.447, 2.675, 7.278], [-7.783, 2.675, 7.278], [-2.118, 2.675, 7.278], [-19.112, 2.675, 7.278], [-12.034, 5.476, 7.501], [-6.37, 5.476, 7.501], [-0.705, 5.476, 7.501], [-17.699, 5.476, 7.501], [-15.335, 4.567, 9.017], [-9.67, 4.567, 9.017], [-4.006, 4.567, 9.017], [-20.999, 4.567, 9.017], [-15.802, 1.709, 8.992], [-10.138, 1.709, 8.992], [-4.473, 1.709, 8.992], [-21.467, 1.709, 8.992], [-14.127, 2.889, 9.463], [-8.462, 2.889, 9.463], [-2.798, 2.889, 9.463], [-19.792, 2.889, 9.463], [-17.048, 0.015, 9.402], [-11.384, 0.015, 9.402], [-5.719, 0.015, 9.402], [-0.055, 0.015, 9.402], [-13.004, 1.208, 9.883], [-7.339, 1.208, 9.883], [-1.674, 1.208, 9.883], [-18.668, 1.208, 9.883], [-12.503, 4.072, 9.923], [-6.839, 4.072, 9.923], [-1.174, 4.072, 9.923], [-18.168, 4.072, 9.923], [-14.114, 5.53, 11.47], [-8.449, 5.53, 11.47], [-2.785, 5.53, 11.47], [-19.778, 5.53, 11.47], [-11.384, 2.636, 11.471], [-5.719, 2.636, 11.471], [-0.055, 2.636, 11.471], [-17.048, 2.636, 11.471], [-14.705, 3.058, 11.447], [-9.04, 3.058, 11.447], [-3.376, 3.058, 11.447], [-20.369, 3.058, 11.447], [-16.444, 0.185, 11.461], [-10.779, 0.185, 11.461], [-5.114, 0.185, 11.461], [-22.108, 0.185, 11.461], [-12.487, 4.068, 13.063], [-6.822, 4.068, 13.063], [-1.158, 4.068, 13.063], [-18.151, 4.068, 13.063], [-13.004, 1.18, 13.063], [-7.339, 1.18, 13.063], [-1.675, 1.18, 13.063], [-18.668, 1.18, 13.063], [-16.994, 0.0, 13.481], [-11.329, 0.0, 13.481], [-5.665, 0.0, 13.481], [0.0, 0.0, 13.481], [-14.161, 2.888, 13.481], [-8.497, 2.888, 13.481], [-2.832, 2.888, 13.481], [-19.826, 2.888, 13.481], [-15.827, 1.685, 13.922], [-10.159, 1.698, 13.925], [-4.486, 1.68, 13.94], [-21.483, 1.684, 13.945], [-15.335, 4.568, 13.928], [-9.661, 4.585, 13.914], [-3.992, 4.575, 13.908], [-20.995, 4.572, 13.932], [-14.201, 0.223, 15.489], [-8.575, 0.274, 15.504], [-2.917, 0.234, 15.482], [-19.871, 0.246, 15.476], [-16.908, 3.12, 15.486], [-11.251, 3.161, 15.505], [-5.625, 3.11, 15.49], [-22.61, 3.132, 15.477], [-13.589, 2.659, 15.513], [-7.955, 2.722, 15.539], [-2.244, 2.66, 15.507], [-19.29, 2.7, 15.524], [-11.867, 5.608, 15.541], [-6.233, 5.543, 15.514], [-0.534, 5.586, 15.523], [-17.578, 5.547, 15.51], [-15.328, 4.558, 17.083], [-9.636, 4.634, 17.104], [-4.011, 4.55, 17.048], [-20.928, 4.669, 17.221], [-15.811, 1.661, 17.05], [-10.185, 1.744, 17.101], [-4.496, 1.669, 17.088], [-21.552, 1.778, 17.222], [-14.177, 2.842, 17.518], [-8.526, 2.924, 17.579], [-2.866, 2.865, 17.528], [-19.769, 2.893, 17.524], [-16.958, 5.751, 17.532], [-11.298, 0.036, 17.58], [-5.649, 5.728, 17.518], [-22.714, 0.005, 17.52], [-12.987, 1.185, 18.13], [-7.312, 1.214, 17.93], [-1.675, 1.191, 18.05], [-18.641, 1.214, 17.925], [-12.511, 4.105, 17.935], [-6.832, 4.066, 18.128], [-1.182, 4.102, 17.919], [-18.142, 4.072, 18.051], [-14.194, 5.34, 19.6], [-8.258, 5.597, 19.567], [-2.843, 5.402, 19.623], [-19.802, 5.532, 19.369], [-11.564, 2.708, 19.567], [-5.622, 2.452, 19.591], [-0.028, 2.644, 19.363], [-16.98, 2.512, 19.626], [-14.759, 3.084, 19.513], [-9.254, 3.208, 19.586], [-3.352, 3.134, 19.525], [-20.332, 3.081, 19.577], [-16.461, 0.248, 19.526], [-10.565, 0.319, 19.588], [-5.063, 0.191, 19.513], [-22.157, 0.188, 19.579], [-12.431, 4.538, 20.92], [-7.383, 1.658, 20.914], [-1.434, 5.054, 21.528], [-18.41, 2.15, 21.518], [-10.693, 1.861, 21.865], [-9.126, 4.747, 21.864], [-22.026, 2.099, 21.559], [-20.472, 4.984, 21.562], [-20.241, 3.016, 21.655], [-10.936, 5.612, 21.547], [-8.883, 2.724, 21.542], [-22.256, 5.906, 21.654], [-7.667, 7.638, 24.326], [-11.037, 7.704, 24.177], [-14.952, 7.596, 24.465], [-17.947, 7.562, 23.571], [-20.901, 7.503, 24.532], [-24.237, 7.575, 24.349], [-27.36, 7.588, 23.478], [-8.758, 4.815, 24.174], [-12.151, 4.75, 24.331], [-15.114, 4.697, 23.48], [-18.257, 4.688, 24.336], [-21.59, 4.614, 24.527], [-24.559, 4.675, 23.58], [-27.573, 4.71, 24.464], [-6.362, 4.73, 27.193], [-9.548, 4.709, 27.201], [-12.769, 4.732, 27.154], [-15.933, 4.714, 26.521], [-19.249, 4.693, 27.165], [-22.628, 4.692, 27.216], [-25.746, 4.716, 27.135], [-7.064, 7.62, 27.154], [-10.288, 7.596, 27.21], [-13.474, 7.617, 27.192], [-16.75, 7.602, 27.127], [-19.864, 7.581, 27.22], [-23.23, 7.579, 27.174], [-26.558, 7.601, 26.526], [-7.896, 7.594, 30.075], [-11.133, 7.594, 30.075], [-14.37, 7.594, 30.075], [-17.607, 7.594, 30.075], [-20.844, 7.594, 30.075], [-24.081, 7.594, 30.075], [-27.318, 7.594, 30.075], [-8.706, 4.706, 30.075], [-11.943, 4.706, 30.075], [-15.18, 4.706, 30.075], [-18.416, 4.706, 30.075], [-21.653, 4.706, 30.075], [-24.89, 4.706, 30.075], [-28.127, 4.706, 30.075], [-6.278, 4.706, 33.008], [-9.515, 4.706, 33.008], [-12.752, 4.706, 33.008], [-15.989, 4.706, 33.008], [-19.226, 4.706, 33.008], [-22.462, 4.706, 33.008], [-25.699, 4.706, 33.008], [-7.087, 7.594, 33.008], [-10.324, 7.594, 33.008], [-13.561, 7.594, 33.008], [-16.798, 7.594, 33.008], [-20.035, 7.594, 33.008], [-23.272, 7.594, 33.008], [-26.509, 7.594, 33.008]]}, "structure_relaxed_by_DFT": {"cell_angstrom": [[0.0, 5.776, 0.0], [-22.658, 0.0, 0.0], [0.0, 0.0, 38.508]], "elements": ["Sc", "Sc", "Sc", "Sc", "O", "O", "O", "O", "O", "O", "O", "O", "La", "La", "La", "La", "La", "La", "La", "La", "O", "O", "O", "O", "O", "O", "O", "O", "O", "O", "O", "O", "O", "O", "O", "O", "Sc", "Sc", "Sc", "Sc", "Sc", "Sc", "Sc", "Sc", "O", "O", "O", "O", "O", "O", "O", "O", "La", "La", "La", "La", "La", "La", "La", "La", "O", "O", "O", "O", "O", "O", "O", "O", "O", "O", "O", "O", "O", "O", "O", "O", "Sc", "Sc", "Sc", "Sc", "Sc", "Sc", "Sc", "Sc", "O", "O", "O", "O", "O", "O", "O", "O", "La", "La", "La", "La", "La", "La", "La", "La", "O", "O", "O", "O", "O", "O", "O", "O", "O", "O", "O", "O", "O", "O", "O", "O", "Sc", "Sc", "Sc", "Sc", "Sc", "Sc", "Sc", "Sc", "O", "O", "O", "O", "O", "O", "O", "O", "La", "La", "La", "La", "La", "La", "La", "La", "O", "O", "O", "O", "O", "O", "O", "O", "O", "O", "O", "O", "O", "O", "O", "O", "Sc", "Sc", "Sc", "Sc", "Sn", "Sn", "Sn", "Sn", "Sn", "Sn", "Sn", "Sn", "Sn", "Sn", "Sn", "Sn", "Sn", "Sn", "Sn", "Sn", "Sn", "Sn", "Sn", "Sn", "Sn", "Sn", "Sn", "Sn", "Sn", "Sn", "Sn", "Sn", "Sn", "Sn", "Sn", "Sn", "Sn", "Sn", "Sn", "Sn", "Sn", "Sn", "Sn", "Sn", "Sn", "Sn", "Sn", "Sn", "Sn", "Sn", "Sn", "Sn", "Sn", "Sn", "Sn", "Sn", "Sn", "Sn", "Sn", "Sn"], "positions_angstrom": [[-14.254, 2.979, 5.5], [-8.589, 2.979, 5.5], [-2.924, 2.979, 5.5], [-19.918, 2.979, 5.5], [-15.6, 1.767, 5.837], [-9.936, 1.767, 5.837], [-4.271, 1.767, 5.837], [-21.265, 1.767, 5.837], [-15.212, 4.508, 5.894], [-9.547, 4.508, 5.894], [-3.883, 4.508, 5.894], [-20.876, 4.508, 5.894], [-14.298, 0.258, 7.429], [-8.633, 0.258, 7.429], [-2.969, 0.258, 7.429], [-19.962, 0.258, 7.429], [-16.814, 3.242, 7.424], [-11.15, 3.242, 7.424], [-5.485, 3.242, 7.424], [-22.479, 3.242, 7.424], [-13.447, 2.675, 7.278], [-7.783, 2.675, 7.278], [-2.118, 2.675, 7.278], [-19.112, 2.675, 7.278], [-12.034, 5.476, 7.501], [-6.37, 5.476, 7.501], [-0.705, 5.476, 7.501], [-17.699, 5.476, 7.501], [-15.335, 4.567, 9.017], [-9.67, 4.567, 9.017], [-4.006, 4.567, 9.017], [-20.999, 4.567, 9.017], [-15.802, 1.709, 8.992], [-10.138, 1.709, 8.992], [-4.473, 1.709, 8.992], [-21.467, 1.709, 8.992], [-14.127, 2.889, 9.463], [-8.462, 2.889, 9.463], [-2.798, 2.889, 9.463], [-19.792, 2.889, 9.463], [-17.048, 0.015, 9.402], [-11.384, 0.015, 9.402], [-5.719, 0.015, 9.402], [-0.055, 0.015, 9.402], [-13.004, 1.208, 9.883], [-7.339, 1.208, 9.883], [-1.674, 1.208, 9.883], [-18.668, 1.208, 9.883], [-12.503, 4.072, 9.923], [-6.839, 4.072, 9.923], [-1.174, 4.072, 9.923], [-18.168, 4.072, 9.923], [-14.114, 5.53, 11.47], [-8.449, 5.53, 11.47], [-2.785, 5.53, 11.47], [-19.778, 5.53, 11.47], [-11.384, 2.636, 11.471], [-5.719, 2.636, 11.471], [-0.055, 2.636, 11.471], [-17.048, 2.636, 11.471], [-14.705, 3.058, 11.447], [-9.04, 3.058, 11.447], [-3.376, 3.058, 11.447], [-20.369, 3.058, 11.447], [-16.444, 0.185, 11.461], [-10.779, 0.185, 11.461], [-5.114, 0.185, 11.461], [-22.108, 0.185, 11.461], [-12.487, 4.068, 13.063], [-6.822, 4.068, 13.063], [-1.158, 4.068, 13.063], [-18.151, 4.068, 13.063], [-13.004, 1.18, 13.063], [-7.339, 1.18, 13.063], [-1.675, 1.18, 13.063], [-18.668, 1.18, 13.063], [-16.994, 0.0, 13.481], [-11.329, 0.0, 13.481], [-5.665, 0.0, 13.481], [0.0, 0.0, 13.481], [-14.161, 2.888, 13.481], [-8.497, 2.888, 13.481], [-2.832, 2.888, 13.481], [-19.826, 2.888, 13.481], [-15.836, 1.704, 13.901], [-10.165, 1.712, 13.9], [-4.498, 1.698, 13.922], [-21.491, 1.704, 13.917], [-15.324, 4.584, 13.912], [-9.657, 4.598, 13.89], [-3.985, 4.591, 13.892], [-20.989, 4.59, 13.908], [-14.185, 0.223, 15.494], [-8.578, 0.28, 15.504], [-2.906, 0.236, 15.486], [-19.873, 0.259, 15.476], [-16.921, 3.123, 15.486], [-11.248, 3.167, 15.505], [-5.641, 3.111, 15.495], [-22.612, 3.147, 15.476], [-13.592, 2.676, 15.5], [-7.974, 2.747, 15.532], [-2.254, 2.683, 15.491], [-19.298, 2.73, 15.504], [-11.852, 5.635, 15.534], [-6.234, 5.563, 15.503], [-0.528, 5.617, 15.506], [-17.572, 5.57, 15.493], [-15.319, 4.566, 17.089], [-9.636, 4.631, 17.094], [-4.013, 4.559, 17.049], [-20.938, 4.67, 17.19], [-15.814, 1.671, 17.051], [-10.19, 1.743, 17.096], [-4.507, 1.678, 17.09], [-21.547, 1.783, 17.191], [-14.17, 2.841, 17.505], [-8.541, 2.918, 17.589], [-2.861, 2.863, 17.513], [-19.782, 2.907, 17.511], [-16.966, 5.75, 17.512], [-11.286, 0.03, 17.588], [-5.656, 5.729, 17.506], [-22.702, 0.019, 17.511], [-12.995, 1.159, 18.104], [-7.329, 1.2, 17.89], [-1.688, 1.178, 18.0], [-18.645, 1.21, 17.864], [-12.498, 4.087, 17.889], [-6.832, 4.048, 18.106], [-1.182, 4.099, 17.866], [-18.139, 4.065, 18.001], [-14.23, 5.349, 19.585], [-8.219, 5.591, 19.572], [-2.849, 5.402, 19.578], [-19.783, 5.556, 19.37], [-11.608, 2.703, 19.571], [-5.598, 2.461, 19.588], [-0.043, 2.669, 19.37], [-16.977, 2.513, 19.578], [-14.728, 3.067, 19.493], [-9.3, 3.216, 19.577], [-3.33, 3.117, 19.507], [-20.333, 3.077, 19.545], [-16.497, 0.228, 19.507], [-10.528, 0.328, 19.577], [-5.098, 0.18, 19.495], [-22.152, 0.189, 19.545], [-12.433, 4.573, 20.89], [-7.397, 1.685, 20.891], [-1.416, 5.008, 21.417], [-18.412, 2.118, 21.417], [-10.729, 1.866, 21.85], [-9.102, 4.753, 21.851], [-22.017, 2.099, 21.515], [-20.468, 4.986, 21.515], [-20.223, 3.005, 21.62], [-10.917, 5.617, 21.515], [-8.913, 2.728, 21.516], [-22.262, 5.893, 21.619], [-7.55, 7.696, 24.197], [-11.371, 7.752, 24.081], [-14.474, 7.633, 24.179], [-17.83, 7.566, 23.486], [-20.79, 7.42, 24.401], [-24.044, 7.578, 24.132], [-27.232, 7.619, 23.425], [-8.477, 4.864, 24.082], [-12.293, 4.81, 24.192], [-15.262, 4.734, 23.419], [-18.448, 4.689, 24.131], [-21.699, 4.532, 24.399], [-24.658, 4.68, 23.486], [-28.026, 4.742, 24.172], [-6.304, 4.757, 27.008], [-9.489, 4.723, 26.977], [-12.773, 4.757, 27.012], [-15.938, 4.754, 26.42], [-19.112, 4.717, 26.987], [-22.607, 4.722, 27.077], [-25.688, 4.754, 26.935], [-7.055, 7.644, 27.012], [-10.336, 7.611, 26.972], [-13.519, 7.645, 27.012], [-16.789, 7.641, 26.932], [-19.874, 7.609, 27.077], [-23.371, 7.606, 26.986], [-26.549, 7.643, 26.424], [-7.891, 7.62, 29.894], [-11.128, 7.62, 29.894], [-14.364, 7.62, 29.894], [-17.601, 7.62, 29.894], [-20.838, 7.62, 29.894], [-24.075, 7.62, 29.894], [-27.312, 7.62, 29.894], [-8.7, 4.732, 29.894], [-11.937, 4.732, 29.894], [-15.174, 4.732, 29.894], [-18.411, 4.732, 29.894], [-21.648, 4.732, 29.894], [-24.884, 4.732, 29.894], [-28.121, 4.732, 29.894], [-6.272, 4.732, 32.828], [-9.509, 4.732, 32.828], [-12.746, 4.732, 32.828], [-15.983, 4.732, 32.828], [-19.22, 4.732, 32.828], [-22.457, 4.732, 32.828], [-25.694, 4.732, 32.828], [-7.082, 7.62, 32.828], [-10.318, 7.62, 32.828], [-13.555, 7.62, 32.828], [-16.792, 7.62, 32.828], [-20.029, 7.62, 32.828], [-23.266, 7.62, 32.828], [-26.503, 7.62, 32.828]]}, "notes_on_the_results": {"warnings": ["The face's reconstructions come from short searches, so the film or the bare face may prefer yet another."]}, "run_times": ["search of a film's placings with PET-MAD (216 atoms): 278 s on 16 vCPUs (Intel Xeon).", "r²SCAN+rVV10 relaxation of a slab (216 atoms): 803 s on 60 vCPUs (AMD EPYC).", "r²SCAN+rVV10 relaxation of a slab, 4 runs (56 to 160 atoms): 202 to 1,353 s each on 16 vCPUs (AMD EPYC, Intel Xeon).", "r²SCAN+rVV10 single point of a bare slab, 2 runs (160 atoms): 72 to 82 s each on 32 vCPUs (Intel Xeon).", "r²SCAN+rVV10 single point of a bare film in the DFT code, 2 runs (56 atoms): 64 to 76 s each on 16 vCPUs (Intel Xeon).", "r²SCAN+rVV10 single point of a joined cell, 2 runs (216 atoms): 157 to 180 s each on 32 vCPUs (Intel Xeon).", "r²SCAN+rVV10 single point of a crystal (20 atoms): 7 s on 16 vCPUs (AMD EPYC).", "HSE06 single point of a crystal (20 atoms): 34 s on 16 vCPUs (Intel Xeon).", "search of a film's placings with PET-MAD (216 atoms): 214 s on 16 vCPUs (AMD EPYC).", "r²SCAN+rVV10 relaxation of a joined cell (216 atoms): 1,676 s on 32 vCPUs (Intel Xeon).", "r²SCAN+rVV10 relaxation of a bare slab, 2 runs (160 atoms): 114 to 962 s each on 32 vCPUs (Intel Xeon).", "r²SCAN+rVV10 relaxation of a bare film in the DFT code, 2 runs (56 atoms): 236 to 1,029 s each on 16 vCPUs (Intel Xeon)."]}